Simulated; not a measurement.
{"film": "Rh", "face": "Rh(111)", "precursor": "RhF6", "co_reactants": ["chd"], "abbreviations": {"chd": "1,3-cyclohexadiene, C6H8", "C6H6": "benzene, C6H6"}, "about": "A calculated cycle of thermal atomic layer deposition (ALD), in growth on one face of the film itself, so it says nothing of nucleation on another material. Its values are calculated, and use a measurement only where they say so. The precursor and the process may never have been tried, and volatility wasn't calculated. * marks an adsorbed species, (g) a gas and (s) a solid. Formulas show which atoms are joined, and no multiple bonds.", "caveat": "In rev-vdW-DF2's tests of this slab with Cl, CO and an adatom, a finer k-mesh than the energies' moved an energy of adsorption by up to 0.01 eV (0.6%), a wider cell (where the site was the same) by 0.04 eV (2.1%), and more held layers by 0.06 eV (3.0%), where the percentages are of those energies' mean size. The clean slab has no moment in rev-vdW-DF2, but r²SCAN+rVV10 has a magnetic state that is 3 meV an atom lower, which isn't used.", "series": ["Thermal ALD on Rh(111) with chd, in which the metal's precursor changes", "Thermal ALD on Rh(111) from RhF6, in which the co-reactant changes", "Thermal ALD from RhF6 and chd, in which the film or its face changes"], "conditions": "RhF6 at 10 Pa for 2 s, then chd at 100 Pa for 10 s, each followed by 5 s in vacuum.", "method": {"slab": "The slab was cut from the crystal at rev-vdW-DF2's lattice (a = 3.811 Å), and is 6.6 Å thick, with its lowest 50% of atoms held.", "dft": "Plane-wave PAW DFT in our DFT code. Each adsorbed fragment and each step was calculated alone on a slab about 11 to 14 Å wide. Learned potentials proposed poses and paths, and rev-vdW-DF2 gave the structures and the adsorbates' harmonic vibrations. r²SCAN+rVV10, optB88-vdW and RPBE are single points on those. optB88-vdW is close kin to rev-vdW-DF2, so their agreement shows little. RPBE has no dispersion, and can leave a molecule unbound on those structures, which acts as a false barrier to its landing, so its kinetics means little for bulky precursors. r²SCAN+rVV10 would make this slab a magnet, so for states with a moment it ran without spin, and rev-vdW-DF2's change with spin was added. ", "network": "The steps were listed by rule: the loss of each ligand, the scissions of small fragments, chosen transfers of H and of ligands, and the ways to volatile products. A step outside that list may be faster. A metal complex or silane that any of our cycles doses is taken only in the pose in which it lands, even where a step makes it on the face. Some have a form that is lower by 0.2 to about 2 eV, so such a step can be far too slow. A larger ligand breaks down only by the one or two routes that a rough search with the learned potential PET-MAD found easiest, and takes H in one order. That choice matters: for one Ru precursor, adding other cycles' carbon fragments cut the growth 7 to 600 times, and the precursor's own deposition thousands of times.", "rates": "Harmonic transition-state theory, on the adsorbates' own modes less a saddle's lowest, with those under 50 cm⁻¹ raised to that, and ideal gases with their full entropy. There's no tunnelling, and equivalent paths count once. Diffusion and a molecule's landing in its adsorbed state are assumed to have no barrier. An atom joins or leaves a solid, with no barrier, as a bare adatom. On a flat face a lone one usually lies well above the solid, so the last ligand may leave more easily at a real step or island. A metal atom can also do so with one of the face's O, as at a kink, and in a further run with one halogen. Either can give etching, which may or may not be real. Where DFT's layers of a compound film's own elements, or of Al or Zn, gather into islands, atoms also pass straight between those and the solids, which can speed etching as well as growth, though a step's values are a lone adatom's. Other atoms first have to leave theirs.", "simulation": "Our own mean-field rate equations, with 15 sites a nm² and nothing fitted to measurements, ran from the clean face for up to 100 cycles. Residues can go on building up for thousands, so even a growth that isn't marked as still changing may later fall, or stop. By-products never return, one with a metal, Si or B but no C or H leaves no faster than its vapour pressure in that functional allows (where it isn't also a reactant, and the calculated solids and 100 Pa of O2 can make it up; RPBE's is often many powers of ten above the others', and can give false etching), and the face keeps its structure. In a cycle, residues stay on top and block the face, and a solid that their chemical potentials favour is only noted. The precursor was also run by itself, on the steps that all its cycles on this face share, and once more with its metal's carbides, nitrides, oxides and phosphides free to grow and one atomic layer of the film within reach. Any carbon of its own can also become graphite, with no barrier, in a third such run, and in no other. In those three its own O, and its N except on a nitride, are crowded as its other fragments are. No other solid has a surface of its own, so the model can miss the growth of an oxide that ends a real window. The cycles ended sooner only where they repeated exactly, or were very slow to integrate. Any others are marked as still changing if their deposit varied by over 5% plus 0.005 atoms a nm² in the last 30, unless they swing. A swing's mean can depend on the time steps. Bare foreign adatoms that are under 1e-20 a site name no solid, unless the face also holds islands of them, or bare carbon chains.", "crowding": "A fragment's binding weakens as in DFT's layers of it, or of one with the same two or more atoms other than H, and steeply beyond the densest, which a small cell can make too sharp for a large ligand. Any other, and NH3, is raised by the layer's spreading pressure times its van der Waals footprint, and if it's volatile by at most its binding. Any attraction in DFT's layers is left out, unless single atoms gather into islands. A gas with a calculated vapour pressure counts as volatile above 1e-4 Pa, a sharp switch that can itself start or stop the growth. Only this cycle's own layers lend their curves, so another cycle on this face may crowd the same fragment differently. A molecule that may lie on top of the layer takes almost no room, so one that evaporates slowly can pile up past a layer. A metal complex's saddle is raised as its reactants are, and any other by the mean of its two sides. There are no hydrogen bonds between unlike species, so NH3 and H2O are hindered too much. In 5678 of our rev-vdW-DF2 calculations of a fragment or a saddle in a layer of another, made after this rule was chosen, the mean rise was 0.52 eV, and 0.80 eV by this rule, whose mean error was 0.50 eV (77% of the rises' mean size). 40% of those layers were of O, CO, Cl or F, and 75% on pure metals. A full layer can jam, since a step's products need their whole size in it, which can give a false lack of growth. Growth can be very sensitive to those sizes: making one residue 7% smaller cut one cycle's a hundredfold, and giving fragments that differ only in H their own sizes, in place of one, moved some onsets by over 200 K, in several functionals alike. The model also assumes that H crowds only H, that bare metal atoms crowd only each other, that a co-reactant's own O, N, halogen, Si, B, Al or Zn species crowd only each other (but for O beside a halide or oxide precursor), and that all the rest crowd each other. In DFT's layers those groups do crowd each other. The assumption stands in for a real layer's defects and for reactions on top of it, so the groups' amounts can add up to more than a real face holds. One further run has a single group. Where a layer was calculated in two cells, and its lone fragment binds more strongly in the wider one than in the narrower, that gain is left out, as is any smaller repulsion."}, "checks_against_measurements": ["This model missed our pass mark against published processes (70% of each outcome right, and temperatures within 50 K, better than guessing their median and 75% in order). So did an earlier version, whose cases guided its changes. It ran at its own doses, on flat faces, and is fitted to no case, but wasn't built blind to any. Growth counted, self-limited or not, at any temperature that the paper tried, unless one foreign solid stayed favoured. The figures are rev-vdW-DF2's. Its new cases are too few for a pass. Of 6 processes that grew the metal, it grew it in 3, but all of those are just old cases with one more dose. In 6 that grew an oxide or a nitride, it grew no metal, but nothing else either. For 7 precursors, its temperatures of decomposition were a mean 219 K from the published ones (42% of the absolute temperature; +162 K with its sign), or 120 K (23%; +40 K) if their carbon can become graphite, against 85 K for guessing their median. Many of the published ones are only upper bounds, and one is disputed. On the old cases, which are no test of the changes, it grew the metal in 19 of the 24 that did (RPBE in 4, and rev-vdW-DF2 in 2 if every adsorbate crowds every other), and wrongly in 3 of the 11 that didn't. It was off by 78 K (16%; +58 K) in 18 lowest reported temperatures of growth, against 47 K for guessing, and by 267 K (50%; +255 K) in 8 of decomposition, or 126 K (24%; +37 K) with graphite, against 86 K. Temperatures outside 50 to 650 °C count as those ends, and without graphite 9 of the 15 precursors didn't decompose below 650 °C. Most of the processes that grew the metal burn the ligands of Ru, Rh or Ir, and none confirms the model's growth from a chloride, or of a silicide or an aluminide.", "Against the tabulated enthalpies of 26 whole reactions of 12 precursors (halides, carbonyls and RuO₄), for each molecule of precursor, the mean absolute error was 1.57 eV (47% of the mean size) in rev-vdW-DF2, 1.59 (47%) in r²SCAN+rVV10, 1.94 (57%) in optB88-vdW and 1.76 (52%) in RPBE. Every one was too far uphill in every method, so the methods' spread doesn't show this error. VASP repeated three of them in all but RPBE, and was a further 0.05 to 0.36 eV uphill (2% to 13% of the error). In rev-vdW-DF2, 93 differences between them of over 0.3 eV (5.1 on average) were 15% off, and 95% had the right sign. So rev-vdW-DF2 missed our pass mark (0.5 eV and 15%). For 3 that burn two precursors' ligands, the mean absolute error was 5.53 eV (8.9% of the mean size) in rev-vdW-DF2, 4.46 (7.1%) in r²SCAN+rVV10, 5.67 (9.1%) in optB88-vdW and 4.88 (7.8%) in RPBE. So rev-vdW-DF2 missed our pass mark (the same).", "Against 15 barriers of small molecules on Ru, Rh, Ir and NiAl, derived from measurements (three are those of functionals that match molecular beams, one of them RPBE), the mean absolute error was 0.41 eV (46% of the mean size) in rev-vdW-DF2, 0.50 (55%) in r²SCAN+rVV10, 0.35 (39%) in optB88-vdW and 0.16 (18%) in RPBE. On average rev-vdW-DF2 put the 7 from the gas 0.56 eV (77%) too low, the 5 splittings on the surface 0.29 eV (31%) too low and the 3 recombinations 0.28 eV (22%) too high. In rev-vdW-DF2, 29 differences between them of over 0.2 eV (0.87 on average) were 58% off, and 86% had the right sign. So rev-vdW-DF2 missed our pass mark (0.2 eV and 25%, with differences under 50% off and 85% right in sign). RPBE met it. Trends between faces are barely tested. No measured case had a halogen, a precursor or a large ligand, or was on Mo or a silicide.", "Against 9 binding energies of H, O and small molecules on Ru, Rh and Ir, derived from measurements, the mean absolute error was 0.33 eV (29% of the mean size) in rev-vdW-DF2, 0.49 (43%) in r²SCAN+rVV10, 0.33 (29%) in optB88-vdW and 0.29 (25%) in RPBE. In rev-vdW-DF2, all of them were too strong. RPBE's error is mostly that of NH₃ and two alkanes, which it binds too weakly or not at all. In rev-vdW-DF2, 7 differences between them of over 0.2 eV (0.61 on average) were 25% off, and 100% had the right sign. So rev-vdW-DF2 missed our pass mark (0.2 eV and 25%, with differences under 50% off and 85% right in sign). Trends between faces are barely tested. No measured case had a halogen, a precursor or a large ligand, or was on Mo or a compound."], "this_network": {"fragments": 58, "steps": {"with a saddle": 67, "with no saddle on their lowest proposed path": 1, "with an estimated top": 1, "dropped, since a fragment of theirs falls apart by itself": 1, "left out for want of a value": 1}, "layers": 7, "left_out": ["RhF6* + H* → RhF5* + HF*"]}, "how_steps_are_given": "Each functional's list is the reaction energy and the barrier (electronic, in eV), and log10 of the rate constant per second at 200, 300 and 400 °C. All are for the bare face, and count from reactants that lie apart, so crowding changes them. A rate is the constant times each reactant's coverage, and a landing's is for one site at its dose's pressure. The bonds and the prefactor are rev-vdW-DF2's, and the prefactor goes with the electronic barrier at 300 °C. The lists of fastest steps rank only scissions, chosen transfers and desorption, and not additions or most other reverse steps, which may be faster.", "cycle": {"simulation": "rev-vdW-DF2's at 400 °C", "outcome": "no growth of Rh, with solid RhF3 favoured", "route": "A closed route for one unit of film, which doesn't run at any useful rate. It's pieced together from the commonest steps in any of that simulation's cycles, with a preference for taking up a co-reactant and for ordinary by-products.", "net": {"reaction": "RhF6(g) + 3 chd(g) → Rh(s) + 3 C6H6(g) + 6 HF(g)", "electronic energy, and free energy at 200, 300 and 400 °C with each gas at 1 bar, in eV": {"rev-vdW-DF2": [-7.86, -11.27, -11.93, -12.6], "r²SCAN+rVV10": [-7.69, -11.1, -11.76, -12.43], "optB88-vdW": [-7.61, -11.02, -11.68, -12.35], "RPBE": [-8.14, -11.55, -12.21, -12.88]}, "agreement": "The functionals agree on the sign at 300 °C, where they differ by up to 0.53 eV, or 4% of its mean size.", "by_other_methods": {"about": "Enthalpy at 298 K, partly from measurement. The gases and the solid's free atoms are in each method, in Gaussians, with rev-vdW-DF2's vibrations. The atoms condense by their elements' measured enthalpies of sublimation (CRC Handbook, 2000), and a compound forms from its elements in rev-vdW-DF2. It has no spin–orbit coupling, whose lowering of a heavy atom would put deposition further downhill. No rate or simulation uses it. Against the tabulated enthalpies of 12 reductions of gaseous halides and oxides by H₂, the mean absolute error was 0.46 eV (20% of the mean size) in ωB97M-V, 0.55 (23%) in ωB97M(2) and 0.35 (15%) in CCSD(T). So ωB97M-V missed our pass mark (0.5 eV and 15%). On the 26 reactions by which the slabs' methods were checked, the mean absolute error was 0.72 eV (21% of the mean size) in ωB97M-V, 0.85 (25%) in ωB97M(2) and 0.32 (9.4%) in CCSD(T). On the 3 that burn ligands, the mean absolute error was 1.68 eV (2.7% of the mean size) in ωB97M-V, 1.68 (2.7%) in ωB97M(2) and 0.32 (2.1%) in CCSD(T) (on the 1 that gave a value). No scored case had Rh or Ir.", "enthalpy_at_25_°C_eV": {"CCSD(T)": -11.39, "ωB97M-V": -11.25, "ωB97M(2)": -10.51}}}, "doses": [{"dose": "RhF6", "sum": "RhF6(g) → Rh(s) + 6 F*", "steps": [{"step": "RhF6(g) → RhF6*", "rev-vdW-DF2": [-4.08, 0.0, 3.7, 3.7, 3.7], "r²SCAN+rVV10": [-4.72, 0.0, 3.7, 3.7, 3.7], "optB88-vdW": [-4.31, 0.0, 3.7, 3.7, 3.7], "RPBE": [-3.06, 0.0, 3.7, 3.7, 3.7]}, {"step": "RhF6* → RhF5* + F*", "rev-vdW-DF2": [-1.2, 0.32, 9.7, 10.2, 10.6], "r²SCAN+rVV10": [-1.62, 0.07, 12.3, 12.4, 12.4], "optB88-vdW": [-1.16, 0.3, 9.9, 10.4, 10.8], "RPBE": [-0.67, 0.77, 4.9, 6.2, 7.2], "bonds_at_the_saddle": "Rh–F 2.43 Å", "log10_prefactor": 13.0}, {"step": "RhF5* → RhF4* + F*", "rev-vdW-DF2": [-0.68, 0.43, 9.1, 9.8, 10.4], "r²SCAN+rVV10": [-0.82, 0.48, 8.5, 9.4, 10.0], "optB88-vdW": [-0.74, 0.42, 9.2, 10.0, 10.5], "RPBE": [-0.53, 0.44, 9.0, 9.8, 10.4], "bonds_at_the_saddle": "Rh–F 2.49 Å", "log10_prefactor": 13.7}, {"step": "RhF4* → RhF3* + F*", "rev-vdW-DF2": [0.14, 0.63, 6.8, 7.9, 8.7], "r²SCAN+rVV10": [0.33, 0.85, 4.5, 6.0, 7.1], "optB88-vdW": [0.23, 0.69, 6.1, 7.4, 8.3], "RPBE": [0.0, 0.45, 8.6, 9.5, 10.1], "bonds_at_the_saddle": "Rh–F 2.50 Å", "log10_prefactor": 13.5}, {"step": "RhF3* → RhF2* + F*", "rev-vdW-DF2": [-0.05, 0.5, 7.3, 8.3, 8.9], "r²SCAN+rVV10": [-0.18, 0.47, 7.7, 8.5, 9.1], "optB88-vdW": [-0.08, 0.46, 7.8, 8.6, 9.2], "RPBE": [0.1, 0.57, 6.6, 7.6, 8.4], "bonds_at_the_saddle": "Rh–F 1.99 Å", "log10_prefactor": 12.6}, {"step": "RhF2* → RhF* + F*", "note": "Its lowest proposed path had no saddle. Any further barrier is the height of a pose on that path over the lowest one.", "rev-vdW-DF2": [0.21, 0.4, 9.6, 10.4, 10.9], "r²SCAN+rVV10": [0.34, 0.61, 7.4, 8.5, 9.3], "optB88-vdW": [0.28, 0.46, 9.0, 9.9, 10.4], "RPBE": [0.1, 0.21, 11.7, 12.0, 12.3], "log10_prefactor": 13.9}, {"step": "RhF* → Rh* + F*", "rev-vdW-DF2": [0.64, 0.75, 4.7, 6.1, 7.0], "r²SCAN+rVV10": [0.53, 0.7, 5.2, 6.5, 7.4], "optB88-vdW": [0.6, 0.69, 5.3, 6.6, 7.5], "RPBE": [0.81, 0.83, 3.8, 5.3, 6.4], "bonds_at_the_saddle": "Rh–F 3.62 Å", "log10_prefactor": 12.7}, {"step": "Rh* → Rh(s)", "reaction_energy_eV": {"rev-vdW-DF2": -1.55, "r²SCAN+rVV10": -1.62, "optB88-vdW": -1.47, "RPBE": -1.36}}]}, {"dose": "chd", "sum": "3 chd(g) + 6 F* → 3 C6H6(g) + 6 HF(g)", "steps": [{"step": "chd(g) → chd*", "times": "3", "rev-vdW-DF2": [-2.4, 0.0, 5.0, 4.9, 4.9], "r²SCAN+rVV10": [-2.81, 0.0, 5.0, 4.9, 4.9], "optB88-vdW": [-2.3, 0.0, 5.0, 4.9, 4.9], "RPBE": [-0.7, 0.0, 5.0, 4.9, 4.9]}, {"step": "chd* → cyclo[CH2CHCHCHCHCH]* + H*", "times": "3", "rev-vdW-DF2": [-0.62, 0.29, 10.2, 10.7, 11.1], "r²SCAN+rVV10": [-0.73, 0.28, 10.3, 10.8, 11.1], "optB88-vdW": [-0.52, 0.32, 9.9, 10.4, 10.8], "RPBE": [-0.45, 0.31, 10.0, 10.5, 10.9], "bonds_at_the_saddle": "C–H 1.14 Å", "log10_prefactor": 13.3}, {"step": "cyclo[CH2CHCHCHCHCH]* → C6H6* + H*", "times": "3", "rev-vdW-DF2": [-0.6, 0.34, 10.4, 10.8, 11.2], "r²SCAN+rVV10": [-0.66, 0.33, 10.4, 10.9, 11.2], "optB88-vdW": [-0.53, 0.43, 9.5, 10.1, 10.5], "RPBE": [-0.47, 0.44, 9.3, 10.0, 10.4], "bonds_at_the_saddle": "C–H 1.51 Å", "log10_prefactor": 13.8}, {"step": "C6H6* → C6H6(g)", "times": "3", "rev-vdW-DF2": [2.39, 2.39, -7.8, -3.4, -0.4], "r²SCAN+rVV10": [2.81, 2.81, -12.3, -7.1, -3.5], "optB88-vdW": [2.21, 2.21, -5.9, -1.8, 1.0], "RPBE": [0.61, 0.61, 11.1, 12.2, 13.0], "log10_prefactor": 17.6}, {"step": "F* + H* → HF*", "times": "6", "rev-vdW-DF2": [0.21, 0.78, 6.0, 7.4, 8.3], "r²SCAN+rVV10": [0.47, 0.97, 3.9, 5.6, 6.9], "optB88-vdW": [0.2, 0.79, 5.9, 7.3, 8.3], "RPBE": [-0.13, 0.68, 7.0, 8.2, 9.0], "bonds_at_the_saddle": "F–H 1.39 Å", "log10_prefactor": 14.2}, {"step": "HF* → HF(g)", "times": "6", "rev-vdW-DF2": [0.19, 0.19, 11.6, 11.8, 12.0], "r²SCAN+rVV10": [0.25, 0.25, 11.0, 11.3, 11.5], "optB88-vdW": [0.21, 0.21, 11.4, 11.6, 11.8], "RPBE": [0.05, 0.05, 13.0, 13.0, 13.0], "log10_prefactor": 13.5}]}]}, "competing_reactions": {"fastest_steps_of_each_reactant_and_ligand": {"RhF6*": [{"step": "RhF6* → RhF5* + F*", "values": "as above"}, {"step": "RhF6* → RhF6(g)", "rev-vdW-DF2": [4.08, 4.08, -26.9, -19.5, -14.4], "r²SCAN+rVV10": [4.72, 4.72, -33.8, -25.2, -19.2], "optB88-vdW": [4.31, 4.31, -29.3, -21.5, -16.0], "RPBE": [3.06, 3.06, -16.1, -10.6, -6.7], "log10_prefactor": 16.3}], "chd*": [{"step": "chd* → cyclo[CH2CHCHCHCHCH]* + H*", "values": "as above"}, {"step": "chd* → chd(g)", "rev-vdW-DF2": [2.4, 2.4, -7.2, -2.7, 0.4], "r²SCAN+rVV10": [2.81, 2.81, -11.5, -6.3, -2.7], "optB88-vdW": [2.3, 2.3, -6.1, -1.9, 1.1], "RPBE": [0.7, 0.7, 11.0, 12.2, 13.1], "log10_prefactor": 18.4}]}, "the_precursor_alone": {"about": "One dose and purge of the precursor on the clean face at 400 °C, in rev-vdW-DF2's simulation.", "gases_given_off_less_taken_up_per_nm2": {"RhF6(g)": -11, "RhF5(g)": 5.4, "RhF4(g)": 4.5, "F2(g)": 2.7, "F(g)": 0.16}, "left_on_each_nm2": {"F*": 14}, "doubt": "For its gases to leave at 400 °C, the model's crowding has to weaken their binding: RhF5's by at least 2.1 eV, RhF4's by at least 1.4 eV and F2's by at least 3.0 eV. On a real face they may stay, or react in another way.", "one_of_its_routes": "RhF6(g) → RhF5(g) + F*", "steps": [{"step": "RhF6(g) → RhF6*", "values": "as above"}, {"step": "RhF6* → RhF5* + F*", "values": "as above"}, {"step": "RhF5* → RhF5(g)", "rev-vdW-DF2": [4.71, 4.71, -31.2, -22.6, -16.6], "r²SCAN+rVV10": [5.53, 5.53, -40.0, -29.8, -22.8], "optB88-vdW": [4.84, 4.84, -32.6, -23.8, -17.6], "RPBE": [3.22, 3.22, -15.3, -9.5, -5.4], "log10_prefactor": 18.8}]}, "by_thermodynamics": {"about": "Each reactant's most favourable overall reaction by itself or with the film, whatever its rate, among the calculated solids and this network's gases, by rev-vdW-DF2's free energy at 300 °C.", "RhF6": {"reaction": "Rh(s) + RhF6(g) → 2 RhF3(s)", "electronic energy, and free energy at 200, 300 and 400 °C with each gas at 1 bar, in eV": {"rev-vdW-DF2": [-3.86, -2.72, -2.49, -2.27], "r²SCAN+rVV10": [-5.12, -3.97, -3.75, -3.53], "optB88-vdW": [-4.48, -3.33, -3.11, -2.88], "RPBE": [-2.43, -1.28, -1.06, -0.84]}, "agreement": "The functionals agree on the sign at 300 °C, where they differ by up to 2.69 eV, or 103% of its mean size."}, "chd": {"reaction": "chd(g) → 4 C(s) + 2 CH4(g)", "electronic energy, and free energy at 200, 300 and 400 °C with each gas at 1 bar, in eV": {"rev-vdW-DF2": [-2.61, -3.19, -3.29, -3.38], "r²SCAN+rVV10": [-2.76, -3.33, -3.44, -3.53], "optB88-vdW": [-2.65, -3.22, -3.32, -3.42], "RPBE": [-2.14, -2.71, -2.81, -2.91]}, "agreement": "The functionals agree on the sign at 300 °C, where they differ by up to 0.63 eV, or 20% of its mean size."}}, "decomposition_in_the_gas": {"method": "Single points in Gaussian bases in our DFT code, on PBE0-D3(BJ) structures, for the single steps that a search with the learned potential OrbMol-v2 found likeliest. Saddles have transition-state theory's rates, and bonds that break without one a ceiling, from rejoining at every collision. The rates are for 10 Pa of the vapour in 100 Pa of N2, and are forward ones alone, so less is lost where the products rejoin. Surfaces, chains and routes of several steps aren't counted, and can be far faster. Against 5 measured rates of silanes' and aluminium alkyls' eliminations at high pressure, the rates were off by a mean factor of 18.1 in ωB97M-V, 19.8 in PBE0-D3(BJ) and 86.0 in r²SCAN-D4. As free-energy barriers, in ωB97M-V, 8 differences between them of over 0.2 eV (0.68 on average) were 29% off, and 100% had the right sign. So ωB97M-V missed our pass mark (tenfold, with differences under 50% off and 85% right in sign). No transition metal's rate was checked, nor the slowing at low pressure. These rates aren't in the simulation.", "RhF6": {"fastest_at_400_°C": "RhF6 → RhF5 + F", "doubts": ["The total lacks RhF6 → RhF4 + F2, which has no rate but may be faster."], "log10 of a ceiling on the calculated channels' forward rate per second at 200, 300 and 400 °C": {"ωB97M-V": [-1.2, 1.2, 2.8], "PBE0-D3(BJ)": [-3.8, -0.8, 1.2], "r²SCAN-D4": [-11.2, -6.3, -3.1], "ωB97M(2)": [-4.0, -0.9, 1.1], "CCSD(T)": [-1.9, 0.7, 2.3]}}, "chd": {"fastest_at_400_°C": "chd → cyclo[CH2CHCHCHCHCH] + H", "doubts": ["A molecule with a ring or a multiple bond often falls apart fastest by a shift of hydrogen, a retro-ene step or its ring's opening, which the total lacks."], "log10 of a ceiling on the calculated channels' forward rate per second at 200, 300 and 400 °C": {"ωB97M-V": [-17.9, -11.9, -7.6], "PBE0-D3(BJ)": [-15.8, -10.2, -6.2], "r²SCAN-D4": [-14.8, -9.3, -5.4], "ωB97M(2)": [-18.4, -12.3, -7.9], "CCSD(T)": [-18.5, -12.3, -8.0]}}}}, "simulated_growth": {"about": "Simulated every 25 °C. Growth is the metal's atoms a nm² in the last cycle, and counts from 0.15. It's unlimited, as in chemical vapour deposition, if it's over 30 or if a dose of the precursor by itself still deposits over a quarter as much after 200 to 1,900 s of it, on the shared steps, which lack any traps or routes that this cycle's add. That deposit may then still be changing, by tenfold or more. What one reactant deposits otherwise is named at about that share, and etching is a net loss of the metal. Such rates assume an endless supply of gas. Self-limited growth needn't be saturated, since the cycle may clear the residues that stop a reactant by itself. A window is where growth is self-limited, the metal's share of the deposit is within 9 at.% of the film's, the precursor doesn't go on depositing with its residues, and no foreign solid is named. One is named only if it's favoured at the end of every dose (in unlimited growth, of the precursor's), among the elements and the incomplete set of compounds, nearly all binary, that were calculated. The face also has to hold over one atom a nm² of each of its foreign elements, even if only in whole ligands, so a solid may be favoured within a window too. Of several, the one that gains most for each of its atoms is named, though another may be more stable. All four functionals put every checked deposition from a halide, a carbonyl or RuO4 too far uphill, by about half of its enthalpy's mean size, so a lack of growth, or etching, may be false even where they agree.", "doubt": "RhF4 or RhF5 leaves as fast as its vapour pressure in the model allows at 100 °C in rev-vdW-DF2; 150 °C in r²SCAN+rVV10; 150 °C in optB88-vdW. That rate is an upper bound, and the pressure can be several powers of ten off, so any etching, onset or end of growth there is unsure. Up to 400 °C the film is etched as RhF5 in only some functionals (400 °C in RPBE), so that may be their error. Up to 400 °C the film is etched as RhF4 in only some functionals (325 to 375 °C in RPBE), so that may be their error. Near or below the simulated amounts of F*, DFT's layers rebuild the face or react, so their saturation is unsure, and a real face may go on reacting.", "rev-vdW-DF2": {"outcomes": {"50 to 475 °C": "no growth of Rh, with solid RhF3 favoured", "500 to 650 °C": "no growth of Rh, with solid C favoured"}, "°C": [100, 150, 200, 250, 300, 350, 400], "Rh in a cycle": [0, 0, 0, 0, 0, 0, 0], "Rh from the precursor alone": [0, 0, 0, 0, 0, 0, 0], "at_400_°C_where_the_cycles_give_no_growth": {"left_on_each_nm2": {"F*": 14}}}, "r²SCAN+rVV10": {"outcomes": {"50 to 450 °C": "no growth of Rh, with solid RhF3 favoured", "475 to 650 °C": "no growth of Rh, with solid C favoured"}, "°C": [100, 150, 200, 250, 300, 350, 400], "Rh in a cycle": [0, 0, 0, 0, 0, 0, 0], "Rh from the precursor alone": [0, 0, 0, 0, 0, 0, 0], "at_400_°C_where_the_cycles_give_no_growth": {"left_on_each_nm2": {"F*": 14}}}, "optB88-vdW": {"outcomes": {"50 to 450 °C": "no growth of Rh, with solid RhF3 favoured", "475 °C": "etching, with solid RhF3 favoured", "500 to 650 °C": "no growth of Rh, with solid C favoured"}, "°C": [100, 150, 200, 250, 300, 350, 400], "Rh in a cycle": [0, 0, 0, 0, 0, 0, 0], "Rh from the precursor alone": [0, 0, 0, 0, 0, 0, 0], "at_400_°C_where_the_cycles_give_no_growth": {"left_on_each_nm2": {"F*": 14}}}, "RPBE": {"outcomes": {"50 to 300 °C": "no growth of Rh, with solid RhF3 favoured", "325 °C": "etching", "350 to 650 °C": "etching, with solid C favoured"}, "°C": [100, 150, 200, 250, 300, 350, 400], "Rh in a cycle": [0, 0, 0, 0, 0, -1.2, -1.5], "Rh from the precursor alone": [0, 0, 0, 0, 0, -1.6, -1.9], "still_changing_in_the_last_cycle": "325 °C", "at_300_°C_where_the_cycles_give_no_growth": {"left_on_each_nm2": {"F*": 12}}}, "rev-vdW-DF2, if every adsorbate crowds every other": {"50 to 475 °C": "no growth of Rh, with solid RhF3 favoured", "500 to 650 °C": "no growth of Rh, with solid C favoured"}, "rev-vdW-DF2, if a metal atom can join or leave the film with one halogen, as at a kink": {"50 to 350 °C": "no growth of Rh, with solid RhF3 favoured", "375 to 600 °C": "no growth of Rh, with solid C favoured", "625 to 650 °C": "etching, with solid C favoured"}}, "one_simulated_cycle": {"about": "Cycle 3 of rev-vdW-DF2's simulation at 400 °C, on each nm². Only the largest amounts are given.", "doses": [{"dose": "RhF6", "gases_given_off_less_taken_up": {"RhF6(g)": -5.7, "RhF5(g)": 5.4, "F2(g)": 2.7, "RhF4(g)": 0.24, "F(g)": 0.16}, "left_after_its_purge": {"F*": 14}}, {"dose": "chd", "gases_given_off_less_taken_up": {"F2(g)": 0.11, "F(g)": 0.062}, "left_after_its_purge": {"F*": 14}}]}, "simulated_window_up_to_400_°C": {"rev-vdW-DF2": "none", "r²SCAN+rVV10": "none", "optB88-vdW": "none", "RPBE": "none", "agreement": "No functional has one.", "rev-vdW-DF2, if every adsorbate crowds every other": "none", "rev-vdW-DF2, if the steps whose tops weren't found have no barrier": "none", "rev-vdW-DF2, if a metal atom can join or leave the film with one halogen, as at a kink": "none"}}